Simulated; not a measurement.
{"formula": "K3BiSe3", "space_group": "P2_13", "property": "refractive index and optical absorption", "method": {"name": "r²SCAN+rVV10 by independent particles, moved to HSE06's gap, without excitons, local fields, phonons or spin–orbit coupling", "program": "dft", "known_error": "In our tests on 54 crystals with direct gaps over 1.2 eV, it missed the refractive index measured below the gap by 3% on average, while Abbe numbers were about a quarter too high, and absorption near the edge was often only half the measured."}, "notes": ["If p, d or f levels of Bi form a band edge, spin–orbit coupling mixes them, which can brighten a weak or forbidden transition, though not one that parity forbids.", "The onsets share the error of HSE06's gap. In our tests on 56 compounds of Tl, Pb or Bi, HSE06 without spin–orbit coupling missed the measured gap by 0.5 eV on average, and was usually too wide.", "Coordinates of k are in the reciprocal axes of the conventional cell.", "The remaining notes are on the crystal's structure and ground state.", "Without spin–orbit coupling, the gap in r²SCAN+rVV10 of a compound of Pb, Bi or Po can be far wider than the real one, as it is in PbTe and Bi₂Te₃.", "With spin–orbit coupling a gap in r²SCAN+rVV10 is usually too narrow, so it needn't be nearer the real one than the gap without."], "caution": "Some of these results are doubtful; see the notes after them.", "values": {"refractive_index_at_long_wavelengths": 2.25, "electronic_permittivity": 5.05, "refractive_index_at_589_nm": 2.47, "abbe_number": 5.9, "onset_of_direct_absorption_at_1_per_μm_eV": 2.88, "onset_above_band_gap_eV": 0.01, "onset_of_direct_absorption_at_10_per_μm_eV": 2.97, "direct_absorption_at_589_nm_per_μm": 0, "efficiency_of_an_ideal_solar_cell_0.5_μm_thick_by_direct_absorption_percent": 6.0}, "structure": {"cell": {"a": 9.685}, "sites": [["K", "4a", 0.0715, 0.0715, 0.0715], ["K", "4a", 0.3155, 0.3155, 0.3155], ["K", "4a", 0.8243, 0.8243, 0.8243], ["Bi", "4a", 0.538, 0.538, 0.538], ["Se", "12b", 0.0006, 0.2253, 0.3859]], "relaxed_in": "r²SCAN+rVV10", "starting_structure": "a measured one from the Crystallography Open Database"}, "ground_state": {"method": "r²SCAN+rVV10", "program": "dft", "energy_above_hull_meV_per_atom": 0, "magnetic_order": "none"}, "notes_on_the_results": {"notes": ["Every transition is moved up by 0.47 eV, which makes the least direct gap 2.88 eV, as in HSE06. That is also its band gap, to within 0.02 eV.", "The transition across r²SCAN+rVV10's least direct gap, at a point near k = (0.33, 0, 0.11), is weak: its Kane energy 2|p|²/m is 0.06 eV, as a mean over polarisations. The first transition at that point whose mean Kane energy is 1 eV or more lies 0.36 eV higher. But absorption is strong just above that gap, so the transition across the least direct gap doesn't describe the edge.", "Up to 10 eV, the mean ε₂, smoothed by 0.1 eV, has peaks of 6.0 at 3.2 eV, 5.8 at 3.8 eV, 5.1 at 5.2 eV and 6.8 at 6.5 eV.", "Sunlight (AM1.5G) offers 2.6 mA/cm² above the band gap of 2.87 eV, of which a film 500 nm thick on a mirror, with no reflection at its front, absorbs 2.5. With only the radiative loss of a perfect absorber with that gap, a film's efficiency would be 6.0%.", "Spin–orbit coupling, which is left out, narrows the least direct gap by 0.41 eV, and may move the onsets by as much. The Abbe number would be lower, with the edge so near to blue light. A solar cell's efficiency could be far from this one.", "The remaining notes are on the crystal's structure and ground state.", "The ground state's band edges weren't searched for again with spin–orbit coupling, so its gap with that may be too wide."]}, "run_times": {"this_property": ["HSE06 single point with band energies (28 atoms, 3×3×3 k-mesh, bands at 6 k-points): 1.9 min on 32 vCPUs (AMD EPYC).", "r²SCAN+rVV10 single point with independent-particle optics (28 atoms, 3×3×3 k-mesh, 336 bands, k·p interpolation between the k-points): 3.0 min on 4 vCPUs (Intel Xeon).", "r²SCAN+rVV10 single point with independent-particle optics (28 atoms, 3×3×3 k-mesh, 1 k-point for the optics, 55 empty bands): 24 s on 16 vCPUs (AMD EPYC).", "Together these used 81 vCPU-minutes."]}}